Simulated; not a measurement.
{"conductor": "Ru (hcp)", "boundary": "(11-24)[1-100] symmetric tilt boundary", "disorientation_deg": 76, "guest": "F", "series": ["The resistance that guests add to the (11-24)[1-100] symmetric tilt boundary of Ru (hcp)", "The resistance that F adds to conductors' grain boundaries"], "method": "Landauer transmission at zero bias between two semi-infinite perfect crystals, from plane-wave PAW DFT in our DFT code, in r²SCAN, PBEsol and LAK (the meta-GGA of Lebeda, Aschebrock and Kümmel), all on one structure. The junction's potential comes from a slab of 118 atoms, with about 15 Å or more of each crystal, k-points that span 38 Å or more, a Gaussian smearing of 0.1 eV and no search for lower electronic states. Each crystal's potential comes from a bulk run of its own. The plane waves fade out smoothly around 570 eV in r²SCAN, 510 eV in PBEsol and 570 eV in LAK. The conductance per area, G, is averaged over the electrons' energies at 300 K, with the atoms at rest, and is summed over 598 inequivalent k-points in r²SCAN, which the program refined. With G₁ and G₂ the perfect crystals' ballistic conductances, the specific resistance is 1/G − (1/G₁ + 1/G₂)/2, a formula that takes the arriving electrons' directions to be randomised. 1 fΩ m² is 10⁻¹⁵ Ω m². Those sizes and methods are of the cell with 3.1 guests per nm². The clean boundary has the same cutoffs, in its own repeat.", "structure_found_by": "The clean boundary is flat, ordered and at 0 K. 1,062 trials on interatomic potentials, ranked by the learned potential PET-MAD, proposed its forms. r²SCAN relaxed the best in a periodic bicrystal, whose boundaries are about 13 Å apart, and this is the lowest that ended soundly, or the simplest that ties with it. It was then set between two perfect crystals at r²SCAN's lattice, which were held at the offset of that bicrystal's grains, and r²SCAN relaxed the 20 Å between them again, in a slab with about 7 Å or more of each. At 1.55 guests per nm², a learned potential proposed the guest's sites, r²SCAN relaxed 8 of them, and the lowest sound one was taken. Each denser cell starts from that site in a smaller repeat, with no new search, so it needn't be the lowest form at its coverage, and whether it would form wasn't calculated. Every cell was relaxed as a bicrystal with guests at one of its two boundaries, whose grains could part and slide, and then between perfect crystals as the clean one was. The guests are an ordered array, and not a random one. The dilute guest had no moment over 0.1 μB, so no cell has spin.", "tests": "On 15 ordered grain boundaries in 11 conductors, 25 Å of each crystal in the slab changed the resistance by at most 0.5%. Relaxing a region about 10 Å thicker around each of those boundaries changed its resistance by at most 2%. As a second code, SIESTA with TBtrans repeated 200 of our smaller ordered boundaries in PBEsol, on the same structures and by the same formula. Of those, 95 had a guest, and 183 were drawn at random. It gave no result on 2 more. Our DFT code's whole resistance differed from SIESTA's by a median 1.3%, and by at most 20%. In seven null tests, in which the guest was the host's own atom in a shaken supercell, the resistance came within 1.5% of the clean boundary's, and our margin for a real change is twice that. Without the refined run, what the guests add in the main method moved by a median 0.2% of the clean boundary's resistance, and by at most 3%, in 51 cells of 19 cases. A null test at copper's coherent twin was then 3.6% off, so without that run the margin is 7% at a boundary that reflects under a tenth.", "lab_check": "We found no usable measurement of what a known amount of an impurity adds to a boundary's resistance. On elemental metals' clean boundaries this method missed its lab check, as in earlier studies, since real polycrystals resisted up to several times as much.", "the_dilute_site": {"about": "In r²SCAN, PBEsol and RPBE, on r²SCAN's structures, scaled to each method's lattice, at a fixed length and at 0 K. A negative energy favours the boundary over the guest's lowest site in the bulk. In 20 tests, twice the area moved such an energy by about 0.04 eV on average (3 to 6% of the mean size), and by 0.2 eV at most. The lab check above isn't of these energies.", "sort": "in place of Ru", "distance_from_the_boundary's_plane_A": 0.83, "segregation_energy_eV": {"r²SCAN": -1.88, "PBEsol": -1.96, "RPBE": -1.76}}, "by_coverage": [{"guests_per_nm2": 1.55, "guests'_spacing_along_their_rows_and_between_those_A": [8.3, 7.7], "doubts": ["Some of these results are doubtful; see the notes after them."], "results": {"r²SCAN": {"specific_resistance_fOhm_m2": 0.776, "conductance_per_fOhm_m2": 0.7445, "perfect_crystal's_ballistic_conductance_per_fOhm_m2": 1.76, "percent_of_channels_reflected": 57.8, "program's_estimate_of_the_k_sum's_error_in_the_conductance_percent": 0.9}, "PBEsol": {"specific_resistance_fOhm_m2": 0.773, "conductance_per_fOhm_m2": 0.7447, "perfect_crystal's_ballistic_conductance_per_fOhm_m2": 1.76, "percent_of_channels_reflected": 57.6, "program's_estimate_of_the_k_sum's_error_in_the_conductance_percent": 0.9}, "LAK": {"specific_resistance_fOhm_m2": 0.786, "conductance_per_fOhm_m2": 0.7403, "perfect_crystal's_ballistic_conductance_per_fOhm_m2": 1.77, "percent_of_channels_reflected": 58.2, "program's_estimate_of_the_k_sum's_error_in_the_conductance_percent": 0.9}}, "clean_boundary's_specific_resistance_fOhm_m2": {"r²SCAN": 0.742, "PBEsol": 0.741, "LAK": 0.749}, "added_resistance_fOhm_m2": {"r²SCAN": 0.034, "PBEsol": 0.032, "LAK": 0.037}, "added_as_percent_of_the_clean": {"r²SCAN": 5, "PBEsol": 4, "LAK": 5}, "agreement": "All 3 methods with a value have it raise the resistance, by 4% to 5%.", "in_r²SCAN": {"guest's_neighbours_within_1.25_times_its_shortest_bonds_A": {"Ru": [2.09, 2.21, 2.24, 2.38]}, "widening_over_the_clean_boundary_A": -0.07, "grains'_slide_from_the_start_A": 0.08, "largest_change_in_a_distance_under_3.5_A_from_the_start_A": 0.06, "guest's_Bader_charge_e": -0.72}, "notes_on_the_results": {"doubts": ["In r²SCAN and PBEsol and LAK this cell or the clean one lacks the second, refined self-consistent run, so their difference is less sure.", "In the transmission's longer slab r²SCAN leaves a force of 0.18 eV/Å on a relaxed atom."]}}, {"guests_per_nm2": 3.1, "guests'_spacing_along_their_rows_and_between_those_A": [4.7, 6.9], "doubts": ["Some of these results are doubtful; see the notes after them."], "results": {"r²SCAN": {"specific_resistance_fOhm_m2": 0.863, "conductance_per_fOhm_m2": 0.6991, "perfect_crystal's_ballistic_conductance_per_fOhm_m2": 1.76, "percent_of_channels_reflected": 60.3, "program's_estimate_of_the_k_sum's_error_in_the_conductance_percent": 0.8}, "PBEsol": {"specific_resistance_fOhm_m2": 0.856, "conductance_per_fOhm_m2": 0.7009, "perfect_crystal's_ballistic_conductance_per_fOhm_m2": 1.75, "percent_of_channels_reflected": 60.0, "program's_estimate_of_the_k_sum's_error_in_the_conductance_percent": 0.8}, "LAK": {"specific_resistance_fOhm_m2": 0.877, "conductance_per_fOhm_m2": 0.6931, "perfect_crystal's_ballistic_conductance_per_fOhm_m2": 1.77, "percent_of_channels_reflected": 60.8, "program's_estimate_of_the_k_sum's_error_in_the_conductance_percent": 0.8}}, "clean_boundary's_specific_resistance_fOhm_m2": {"r²SCAN": 0.742, "PBEsol": 0.741, "LAK": 0.749}, "added_resistance_fOhm_m2": {"r²SCAN": 0.12, "PBEsol": 0.114, "LAK": 0.128}, "added_as_percent_of_the_clean": {"r²SCAN": 16, "PBEsol": 15, "LAK": 17}, "agreement": "All 3 methods with a value have it raise the resistance, by 15% to 17%.", "in_r²SCAN": {"guest's_neighbours_within_1.25_times_its_shortest_bonds_A": {"Ru": [2.05, 2.14, 2.23, 2.47]}, "widening_over_the_clean_boundary_A": -0.13, "grains'_slide_from_the_start_A": 0.27, "largest_change_in_a_distance_under_3.5_A_from_the_start_A": 0.27, "guest's_Bader_charge_e": -0.71}, "notes_on_the_results": {"doubts": ["In r²SCAN and PBEsol and LAK this cell or the clean one lacks the second, refined self-consistent run, so their difference is less sure.", "In the transmission's longer slab r²SCAN leaves a force of 0.17 eV/Å on a relaxed atom."]}}], "the_boundary": {"about": "In r²SCAN, for the clean boundary in the periodic bicrystal. A bond joins atoms within 3.24 Å. An atom is disturbed if its neighbours lie, as a root mean square, over a tenth of the shortest bond from their places in either grain.", "lattice_constants_A": [2.704, 2.704, 4.262], "energy_J_m2": 1.985, "excess_volume_A3_per_A2": 0.33, "repeat's_area_A2": 32.3, "the_boundary's_plane_is": "a mirror", "disturbed_atoms_per_nm2": 31.0, "net_bonds_missing_per_nm2": 18.6, "shortest_distances_A": {"bicrystal": {"Ru–Ru": 2.32}, "bulk": {"Ru–Ru": 2.64}}}, "structure_at_3.1_guests_per_nm2": {"guest's_place_among_the_atoms_between_counted_from_0": 21, "repeat_in_the_plane_A": [[4.6836, 0.0, 0.0], [0.0, 6.8859, 0.0]], "lower_crystal": {"fills_the_heights_below_A": 3.093, "vectors_A": [[4.6836, 0.0, 0.0], [0.0, 6.8859, 0.0], [-2.3418, 1.0619, 0.8369]], "atoms_A": [["Ru", 2.733, 7.012, 5.186], ["Ru", 4.294, 5.693, 6.859]]}, "atoms_between_A": [["Ru", 4.292, 1.432, 3.521], ["Ru", 2.736, 4.874, 3.523], ["Ru", 1.955, 2.503, 4.348], ["Ru", 0.392, 5.945, 4.341], ["Ru", 4.293, 3.557, 5.198], ["Ru", 2.738, 0.123, 5.185], ["Ru", 1.957, 4.634, 6.015], ["Ru", 0.39, 1.186, 6.017], ["Ru", 4.289, 5.675, 6.857], ["Ru", 2.731, 2.243, 6.872], ["Ru", 1.96, 6.76, 7.672], ["Ru", 0.397, 3.296, 7.696], ["Ru", 4.283, 0.911, 8.563], ["Ru", 2.731, 4.366, 8.565], ["Ru", 0.437, 5.411, 9.3], ["Ru", 1.946, 2.006, 9.39], ["Ru", 2.657, 6.49, 10.168], ["Ru", 4.304, 3.062, 10.226], ["Ru", 0.379, 0.739, 11.075], ["Ru", 1.964, 4.129, 11.087], ["Ru", 4.261, 5.182, 11.639], ["F", 3.113, 1.029, 12.129], ["Ru", 1.95, 6.237, 12.763], ["Ru", 0.454, 2.933, 12.872], ["Ru", 2.762, 2.142, 13.819], ["Ru", 4.348, 5.419, 13.958], ["Ru", 0.474, 0.953, 14.538], ["Ru", 1.963, 4.401, 14.561], ["Ru", 2.759, 6.77, 15.364], ["Ru", 4.367, 3.287, 15.416], ["Ru", 1.985, 2.229, 16.265], ["Ru", 0.481, 5.675, 16.338], ["Ru", 4.362, 1.166, 17.085], ["Ru", 2.794, 4.628, 17.097], ["Ru", 0.454, 3.553, 17.937], ["Ru", 2.024, 0.13, 17.939], ["Ru", 2.797, 2.5, 18.761], ["Ru", 4.353, 5.944, 18.784], ["Ru", 0.453, 1.446, 19.624], ["Ru", 2.017, 4.888, 19.623], ["Ru", 2.794, 0.386, 20.454], ["Ru", 4.356, 3.824, 20.451], ["Ru", 0.454, 6.198, 21.289], ["Ru", 2.017, 2.76, 21.286], ["Ru", 2.797, 5.131, 22.114], ["Ru", 4.356, 1.687, 22.114]], "upper_crystal": {"fills_the_heights_above_A": 22.544, "vectors_A": [[-4.6836, 0.0, 0.0], [0.0, -6.8859, 0.0], [2.3418, -1.0619, 0.8369]], "atoms_A": [["Ru", 4.357, 5.953, 18.778], ["Ru", 2.796, 7.272, 20.452]]}}, "run_times": ["r²SCAN relaxation between two leads, in our DFT code (78 atoms): 11 s on one H200.", "r²SCAN relaxation of a bicrystal and its third vector, in our DFT code, 2 runs (120 atoms): 148 to 185 s each on 32 vCPUs (AMD EPYC, Intel Xeon).", "r²SCAN relaxation between two leads, in our DFT code, 2 runs (78 to 156 atoms): 25 to 41 s each on one H100.", "r²SCAN transmission in our DFT code, 3 runs (118 to 236 atoms): 71 to 318 s each on one H100.", "PBEsol transmission in our DFT code, 3 runs (118 to 236 atoms): 69 to 280 s each on one H100.", "LAK transmission in our DFT code, 2 runs (118 to 236 atoms): 122 to 328 s each on one H100.", "LAK transmission in our DFT code (118 atoms): 1,221 s on 32 vCPUs (Intel Xeon).", "r²SCAN relaxation of a bicrystal and its third vector, in our DFT code, 2 runs (60 atoms): 88 to 138 s each on 16 vCPUs (AMD EPYC)."]}